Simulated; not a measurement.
{"formula": "RbK2RuO4", "space_group": "I-4", "property": "band gap", "method": {"name": "HSE06, without phonons or spin–orbit coupling", "program": "dft", "known_error": "In our one test on a magnet of a 4d or 5d metal HSE06's gap was about 2 eV wider than the measured one, and in 44 magnetic insulators of 3d metals it missed by 0.7 eV on average."}, "notes": ["Whether the gap is direct is judged in the zone of the magnetic cell, which is twice as large as the crystal's primitive cell and folds its bands.", "An atomic sphere holds only a third to three quarters of a 4d or 5d ion's spin.", "The remaining notes are on the crystal's structure and ground state.", "r²SCAN can choose the wrong magnetic order, or give one to a crystal that really has none."], "caution": "The crystal's structure or ground state is in some doubt; see the notes after the results.", "values": {"band_gap_eV": 2.31, "gap_type": "indirect", "least_direct_gap_eV": 2.35, "sizes_of_the_largest_moments_within_atomic_spheres_μB": {"Ru": 0.5}}, "structure": {"cell": {"a": 6.184, "c": 8.49}, "sites": [["Rb", "2a", 0, 0, 0], ["K", "2b", 0, 0, 0.5], ["K", "2c", 0, 0.5, 0.25], ["Ru", "2d", 0, 0.5, 0.75], ["O", "8g", 0.1825, 0.2965, 0.6695]], "relaxed_in": "r²SCAN", "starting_structure": "a calculated one from the Alexandria database"}, "ground_state": {"method": "r²SCAN", "program": "dft", "energy_above_hull_meV_per_atom": 79, "band_gap_eV": 0.87, "magnetic_order": "antiferromagnetic"}, "notes_on_the_results": {"notes": ["The remaining notes are on the crystal's structure and ground state.", "The ground state leaves out spin–orbit coupling, which is strong on Ru, and can change or remove the moments, and with them the order and any gap."]}, "run_times": {"this_property": ["HSE06 single point with band energies (16 atoms, 30 k-points, bands at 6 k-points, spin-polarised): 63 s on 16 vCPUs (Intel Xeon)."]}}